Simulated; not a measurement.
{"formula": "PrCo2Ga", "space_group": "P2/m", "property": "electric field gradients and quadrupole couplings", "method": {"name": "r²SCAN", "program": "our DFT code", "known_error": "In our tests on 74 crystals, none a known magnet or with a U, 83 quadrupole couplings lay typically 10% from the measured ones, but small ones can be far off, and in four salts with nearly degenerate d orbitals Fe's Mössbauer splittings were mostly 1.6 to 3 times too large."}, "notes": ["The gradients are for atoms at rest. Vzz is the tensor's principal value of largest size. A coupling is the size of eQVzz/h, for the isotope's tabulated quadrupole moment Q (Stone, IAEA, INDC(NDS)-0833, 2021). A site's number counts its element's sites in the structure's order.", "The gradients are those of the magnetic state, whose order, uneven filling of the orbitals or slight distortion can give a site a gradient or an asymmetry that the structure's symmetry forbids. Where it makes a site's atoms differ, the largest is given. An NQR line leaves out the hyperfine field of that order, which would split it.", "In our tests on five metals of lanthanides with 4f in the core, each relaxed in both codes, our DFT code's and VASP's gradients at atoms other than the lanthanide and Pt differed by up to a quarter, and small ones and their asymmetries by more.", "Any hyperfine field from the 4f moments of Pr is left out.", "The remaining notes are on the crystal's structure and ground state.", "Pr is calculated as trivalent, with its 4f electrons held in the core, so their moment and levels are left out. Its PAW file is pslibrary's, regenerated with an added f projector that was set by agreement with VASP.", "r²SCAN puts the magnetic metals Cr, Fe and Co too low in energy beside many of their compounds, so one that has been made can seem unstable, most of all where that element is among its competing phases.", "r²SCAN can give a metal moments that are too large, or that the real one lacks, and can choose the wrong order."], "caution": "Some of these results are doubtful; see the notes after them.", "structure": {"cell": {"a": 5.472, "b": 3.69, "c": 7.045, "beta": 91.47}, "sites": [["Pr", "2m", 0.2449, 0, 0.6758], ["Co", "1b", 0, 0.5, 0], ["Co", "1e", 0.5, 0.5, 0], ["Co", "2n", 0.3123, 0.5, 0.3401], ["Ga", "2m", 0.2533, 0, 0.1225]], "relaxed_in": "r²SCAN", "starting_structure": "a calculated one from the Materials Project"}, "values": {"sites": {"Pr": {"Vzz_1e21_V_per_m2": null}, "Co1": {"Vzz_1e21_V_per_m2": -4.07, "asymmetry": 0.1, "isotope": "59Co", "quadrupole_coupling_size_MHz": 41.4, "highest_NQR_line_MHz": 8.86}, "Co2": {"Vzz_1e21_V_per_m2": -3.06, "asymmetry": 0.16, "isotope": "59Co", "quadrupole_coupling_size_MHz": 31.1, "highest_NQR_line_MHz": 6.65}, "Co3": {"Vzz_1e21_V_per_m2": -0.79, "asymmetry": 0.55, "isotope": "59Co", "quadrupole_coupling_size_MHz": 7.98, "highest_NQR_line_MHz": 1.66}, "Ga": {"Vzz_1e21_V_per_m2": 3.95, "asymmetry": 0.8, "Vzz_axis": "at 89° to its shortest bond (to Co)", "isotope": "69Ga", "quadrupole_coupling_size_MHz": 16.3, "highest_NQR_line_MHz": 8.99}}}, "ground_state": {"method": "r²SCAN", "program": "our DFT code", "energy_above_hull_meV_per_atom": 236, "magnetic_order_without_4f_moments": "ferrimagnetic"}, "notes_on_the_results": {"notes": ["In 10²¹ V/m², Vzz comes out as −5.53 (asymmetry 0.30) at Pr. That isn't given as a value, since the 4f electrons are frozen as a round shell, which leaves out their own gradient.", "By Löwdin's projections, Ga's p orbital along the axis of Vzz holds 0.82 electrons, and the two across it 0.92 each on average. These counts move charge from anions to cations, so they compare only between sites with like neighbours, and to about 0.03 electron. In our tests an imbalance of under 0.2 electron followed the gradient poorly.", "At Co1, Co2 and Co3, a coarser mesh of k-points may change the gradient by up to a quarter, or by 0.04 × 10²¹ V/m² where it is small.", "The remaining notes are on the crystal's structure and ground state.", "The crystal's relaxation began in space group Pmma with 8 atoms in the primitive cell, and didn't keep that symmetry.", "Against the structure on which the magnetic orders were first compared, the lowest one's relaxation strains the crystal by up to 3.8% and shifts atoms by up to 0.33 Å."]}, "run_times": {"this_property": ["Our DFT code, r²SCAN single point with electric field gradients, 2 runs (8 atoms, spin-polarised): 2.7 min (1,296 k-points) and 4.9 min (2,640 k-points) on 16 vCPUs (AMD EPYC).", "Our DFT code, r²SCAN single point (8 atoms, 630 k-points, spin-polarised): 97 s on 16 vCPUs (AMD EPYC).", "Together these used 2.5 vCPU-hours."]}}